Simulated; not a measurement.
{"formula": "Ti2Co2Sn", "space_group": "Cmmm", "property": "electric field gradients and quadrupole couplings", "method": {"name": "r²SCAN", "program": "dft", "known_error": "In our tests on 74 crystals, none a known magnet or with a U, 83 quadrupole couplings lay typically 10% from the measured ones, but small ones can be far off, and in four salts with nearly degenerate d orbitals Fe's Mössbauer splittings were mostly 1.6 to 3 times too large."}, "notes": ["The gradients are for atoms at rest. Vzz is the tensor's principal value of largest size. A coupling is the size of eQVzz/h, for the isotope's tabulated quadrupole moment Q (Stone, IAEA, INDC(NDS)-0833, 2021).", "Spin–orbit coupling is left out, which can move the gradients at and beside Sn. In our tests it moved some heavy elements' by next to nothing, and Bi's in Bi₂Se₃ by over half.", "The gradients are those of the magnetic state, whose order, uneven filling of the orbitals or slight distortion can give a site a gradient or an asymmetry that the structure's symmetry forbids. Where it makes a site's atoms differ, the largest is given. An NQR line leaves out the hyperfine field of that order, which would split it.", "The remaining notes are on the crystal's structure and ground state.", "r²SCAN puts the magnetic metals Cr, Fe and Co too low in energy beside many of their compounds, so one that has been made can seem unstable, most of all where that element is among its competing phases.", "r²SCAN can give a metal moments that are too large, or that the real one lacks, and can choose the wrong order."], "caution": "Some of these results are doubtful; see the notes after them.", "structure": {"cell": {"a": 3.911, "b": 13.155, "c": 3.011}, "sites": [["Ti", "4i", 0, 0.1534, 0], ["Co", "4j", 0, 0.3091, 0.5], ["Sn", "2c", 0.5, 0, 0.5]], "relaxed_in": "r²SCAN", "starting_structure": "a calculated one from the Alexandria database"}, "values": {"sites": {"Ti": {"Vzz_1e21_V_per_m2": 3.53, "asymmetry": 0.98, "isotope": "49Ti", "quadrupole_coupling_size_MHz": 21.1, "highest_NQR_line_MHz": 4.05}, "Co": {"Vzz_1e21_V_per_m2": 6.9, "asymmetry": 0.14, "Vzz_axis": "along c", "isotope": "59Co", "quadrupole_coupling_size_MHz": 70.1, "highest_NQR_line_MHz": 15.0}, "Sn": {"Vzz_1e21_V_per_m2": -23.4, "asymmetry": 0.44}}}, "ground_state": {"method": "r²SCAN", "program": "dft", "energy_above_hull_meV_per_atom": 128, "magnetic_order": "antiferromagnetic"}, "notes_on_the_results": {"notes": ["By Löwdin's projections, Co's d orbitals hold 7.90 electrons, and dxy + dx²−y² − (dxz + dyz)/2 − dz² is +0.07, with z along the axis of Vzz. These counts move charge from anions to cations, so they compare only between sites with like neighbours, and to about 0.03 electron. A positive imbalance makes Vzz more positive, but uneven p orbitals, which aren't counted, often outweigh it.", "At Ti and Sn, a coarser mesh of k-points may change the gradient by up to a quarter, or by 0.04 × 10²¹ V/m² where it is small.", "Where the asymmetry is near 1, Vzz's sign and axis say little.", "The remaining notes are on the crystal's structure and ground state.", "Another structure of this formula, one from Alexandria in space group P4/mbm, lies 42 meV per atom below the crystal."]}, "run_times": {"this_property": ["r²SCAN single point with electric field gradients, 2 runs (10 atoms, spin-polarised): 26 s (1,224 k-points) and 41 s (2,640 k-points) on 16 vCPUs (AMD EPYC).", "r²SCAN single point (10 atoms, 594 k-points, spin-polarised): 55 s on 16 vCPUs (Intel Xeon).", "Together these used 33 vCPU-minutes."]}}